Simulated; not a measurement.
{"case": "Cl as an interstitial at the interface of C54-TiSi₂(010) on Si(001)", "method": "The results below are calculated by density functional theory, and not measured. Each follows the name of its functional. The learned potential PET-MAD relaxed 312 starting structures. From its lowest, the roomiest holes, forms found in other regions and displacements of the best, r²SCAN in our DFT code (PAW, 500 eV, Gaussian smearing of 0.1 eV) relaxed 36 to 0.02 eV/Å on a shifted 3×3 k-mesh, and gave the listed sites' values on 5×5. The slab has a dipole correction. Its two ends are held, at the distance that PET-MAD's relaxation or else the clean cell gave, unless r²SCAN's stress across it was over 0.3 GPa and so reset that. HSE06, also in our DFT code, ran on the whole cell at r²SCAN's structures. Its value is its difference from r²SCAN on 3×3, added to r²SCAN's. Taking that on 2×2 instead moves the energies and shifts that are given by up to 0.04 eV. For 5 of HSE06's sites our DFT code warned that a state with a gap or unpaired electrons might lie lower, which wasn't pursued. Band edges are the bulk crystal's in the same functional, placed in the cell by the potential at its atoms. For the lower density, only each region's lowest site, and any undistorted rival of a distorted one, were relaxed again by r²SCAN in a wider cell, with spin where they had it and values on 3×3. The meshes leave a change of under about 0.03 eV between the densities unresolved. A site has spin only where a moment is given. Nothing has spin–orbit coupling.", "check_against_measurements": "This method failed its check against measurements: r²SCAN missed 14 segregation and partition energies at silicides and germanides by 0.46 eV (root mean square), against 0.28 eV for guessing zero, though nearly all of those rest on one study each and about half weren't at equilibrium. Its shifts at the lowest site missed 22 measured changes in the effective barrier, mostly at unknown densities of dopant, by 0.26 eV, against 0.29 eV for guessing no change, and had the right sign for only 11 of the 15 that were 0.1 eV or more. No measurement tested the segregation energy from the semiconductor's interior, which site is lowest, the barriers themselves, or any value in HSE06 or at the lower density.", "numerical_checks": "In 24 cases at contacts, r²SCAN single points in VASP came within 0.08 eV of our DFT code's for one segregation energy each and any shift, and a finer k-mesh moved those by up to 0.04 eV. A longer search found no lower site for that energy but for a form of Se in Si that only a dense sheet can take. A slab thinner by a fifth moved four dopants' energies at one contact by up to 0.07 eV from the semiconductor's interior and 0.13 eV from the metal's.", "limits": "This is one ordered interface at 0 K, with one dopant atom in each cell. It has no steps, dislocations, vacancies, clusters or second phases, which can dominate a real sample, and nothing tests whether so much of the dopant would dissolve.", "interface": "Calculated figures here are r²SCAN's, unless another method is named. C54-TiSi₂ (space group Fddd, with a = 8.23, b = 4.78 and c = 8.52 Å before straining) is laid with its (010) face on Si(001), and its [1 0 0] direction along the semiconductor's [3 1 0]. The semiconductor has r²SCAN's own lattice, and the contact is strained to fit it, by +4.6% along that direction and +1.0% across it. That leaves it under a mean tension of 5.6 GPa, which a relaxed film lacks. That stress lowers a dopant's energy inside the contact by about 0.17 eV for each 5 Å³ that it adds, and does the opposite for one that shrinks the crystal. This orientation was picked because it fits a small cell, and needn't be the one in which a real film grows. The Si ends in a plane of 5 Si, with 1 bond between those atoms. The next plane has 1 Ti, and the one over it 4 Si and 2 Ti. The bonds from the semiconductor to the contact, up to 1.2 times the sum of the covalent radii, are 18 Si–Ti of 2.52 to 3.15 Å and 6 Si–Si of 2.41 to 2.45 Å. The slab has 29 Å of the semiconductor under 17 Å of the contact. The contact's far face is held on the strained crystal's sites, and is bare. The clean slab is calculated without spin, though r²SCAN would give that face moments of up to 0.5 μB an atom. Hydrogen closes every bond of the semiconductor's far face. The learned potential PET-MAD searched over where each crystal ends and how the two lie, with single atoms of Ti and Si added or removed, and r²SCAN relaxed 10 of its lowest structures. The lowest of those was taken. Short anneals with that potential then found no lower arrangement of the same atoms. The search may have missed a lower structure, and kept only abrupt ones, so any mixing or further reaction of the two crystals is left out. The structure wasn't compared with a measured one.", "definitions": "The segregation energy is that of the cell with Cl on the lowest site found at the interface, less that with it on the lowest found in one side's interior, both as an interstitial. It is negative where the dopant prefers the interface, which reaches from about 3.4 Å under the boundary to 4.2 Å over it. The boundary is the height at which Si, below, meets C54-TiSi₂. The energies in sites count from that lowest site at the interface. Every cell is neutral and has one dopant, so in an interior too the dopants form a sheet. Its carriers can pass to the other side, 1 to 2 nm away, so that reference isn't a bulk crystal's at a set Fermi level. The shift is the doped cell's barrier for electrons less the clean cell's, from the electrostatic potential at the deep atoms of each side, so that it includes any band bending in the first 1 to 2 nm. The barrier for holes changes by as much the other way. A barrier lies between the Fermi level and a band edge of bulk Si, and is negative where the Fermi level is in that band. Cl was also tried in place of Si or Ti, with DFT only where the potential put that near the lowest. Sites that replace different atoms are compared at the chemical potentials that the crystals Si and TiSi₂ set.", "warnings": ["In r²SCAN the fit leaves C54-TiSi₂ under a mean tension of 5.6 GPa, which can move a misfitting dopant's energy there by tenths of an eV from a relaxed film's.", "Some of these results are doubtful; see the notes after them."], "dopant_density_in_1e14_per_cm2": 1.35, "segregation_energy_eV": {"from the interior of Si": {"r2SCAN": -2.05, "HSE06": -2.1}, "from the interior of C54-TiSi₂": {"r2SCAN": -3.06, "HSE06": -3.37}}, "electron_barrier_shift_eV": {"r2SCAN": -0.05, "HSE06": -0.07}, "lowest_site_at_the_interface": {"relaxed_in": "r2SCAN", "place": "the interface", "sort": "as an interstitial", "height_over_the_boundary_A": -0.4, "neighbours": "1 Si at 2.26 Å and 2 Ti at 2.38 to 2.40 Å", "largest_move_of_another_atom_A": 1.0}, "partition_energy_eV": {"inside C54-TiSi₂ less inside Si": {"r2SCAN": 1.01, "HSE06": 1.27}}, "barriers_eV": {"r2SCAN": {"clean": {"for electrons": 0.27, "for holes": 0.51}, "doped": {"for electrons": 0.22, "for holes": 0.56}}, "HSE06": {"clean": {"for electrons": 0.38, "for holes": 0.77}, "doped": {"for electrons": 0.31, "for holes": 0.84}}}, "at_a_lower_density_in_r2SCAN": {"dopant_density_in_1e14_per_cm2": 0.67, "segregation_energy_eV": {"from the interior of Si": -2.06, "from the interior of C54-TiSi₂": -2.87}, "electron_barrier_shift_eV": -0.03, "neighbours_at_the_interface": "1 Si at 2.26 Å and 2 Ti at 2.37 to 2.39 Å"}, "over_all_sorts_of_site_in_r2SCAN": {"lowest_sort": {"at the interface": "in place of Si", "inside Si": "as an interstitial", "inside C54-TiSi₂": "in place of Si"}, "segregation_energy_eV": {"from the interior of Si": -2.77, "from the interior of C54-TiSi₂": -1.39}, "electron_barrier_shift_eV": -0.1}, "sites": [{"relaxed_in": "r2SCAN", "place": "the interior of Si", "sort": "as an interstitial", "height_over_the_boundary_A": -14.3, "neighbours": "2 Si at 2.16 to 2.17 Å", "largest_move_of_another_atom_A": 0.8, "counts_as_the_interface": false, "energy_eV": {"r2SCAN": 2.05, "HSE06": 2.1}, "raises_the_upper_ends_levels_against_the_lowers_by_eV": {"r2SCAN": 0.33}}, {"relaxed_in": "r2SCAN", "place": "the interface", "sort": "as an interstitial", "height_over_the_boundary_A": -2.0, "neighbours": "1 Si at 2.14 Å and 1 Ti at 2.52 Å", "largest_move_of_another_atom_A": 1.2, "counts_as_the_interface": true, "energy_eV": {"r2SCAN": 0.17}, "electron_barrier_shift_eV": {"r2SCAN": -0.07}}, {"relaxed_in": "r2SCAN", "place": "the interface", "sort": "as an interstitial", "height_over_the_boundary_A": -0.8, "neighbours": "1 Si at 2.16 Å and 1 Ti at 2.44 Å", "largest_move_of_another_atom_A": 1.5, "counts_as_the_interface": true, "energy_eV": {"r2SCAN": 0.11, "HSE06": -0.07}, "electron_barrier_shift_eV": {"r2SCAN": 0.07, "HSE06": 0.09}}, {"relaxed_in": "r2SCAN", "place": "the interface", "sort": "as an interstitial", "height_over_the_boundary_A": -0.5, "neighbours": "3 Si at 2.21 to 2.59 Å", "largest_move_of_another_atom_A": 0.7, "counts_as_the_interface": true, "energy_eV": {"r2SCAN": 0.57}, "electron_barrier_shift_eV": {"r2SCAN": 0.06}}, {"relaxed_in": "r2SCAN", "place": "the interface", "sort": "as an interstitial", "height_over_the_boundary_A": -0.4, "neighbours": "1 Si at 2.26 Å and 2 Ti at 2.38 to 2.40 Å", "largest_move_of_another_atom_A": 1.0, "counts_as_the_interface": true, "energy_eV": {"r2SCAN": 0.0, "HSE06": 0.0}, "electron_barrier_shift_eV": {"r2SCAN": -0.05, "HSE06": -0.07}}, {"relaxed_in": "r2SCAN", "place": "the first atomic layer of Si", "sort": "in place of Si", "height_over_the_boundary_A": -0.2, "neighbours": "1 Si at 2.32 Å and 2 Ti at 2.53 to 2.64 Å", "replaces_atom": 120, "moved_off_that_site_A": 0.6, "largest_move_of_another_atom_A": 0.7, "counts_as_the_interface": true, "energy_eV": {"r2SCAN": -0.72, "HSE06": -0.58}, "electron_barrier_shift_eV": {"r2SCAN": -0.1, "HSE06": -0.14}}, {"relaxed_in": "r2SCAN", "place": "the second atomic layer of C54-TiSi₂", "sort": "in place of Si", "height_over_the_boundary_A": 0.9, "neighbours": "2 Ti at 2.43 to 2.63 Å and 1 Si at 2.51 Å", "replaces_atom": 139, "moved_off_that_site_A": 0.6, "largest_move_of_another_atom_A": 0.6, "counts_as_the_interface": true, "energy_eV": {"r2SCAN": -0.66}, "electron_barrier_shift_eV": {"r2SCAN": 0.01}}, {"relaxed_in": "r2SCAN", "place": "the interior of C54-TiSi₂", "sort": "in place of Si", "height_over_the_boundary_A": 7.2, "neighbours": "4 Ti at 2.51 to 2.70 Å", "replaces_atom": 180, "counts_as_the_interface": false, "energy_eV": {"r2SCAN": 0.79}}, {"relaxed_in": "r2SCAN", "place": "the interior of C54-TiSi₂", "sort": "in place of Si", "height_over_the_boundary_A": 9.6, "neighbours": "5 Ti at 2.52 to 2.96 Å and 2 Si at 2.82 to 2.85 Å", "replaces_atom": 159, "counts_as_the_interface": false, "energy_eV": {"r2SCAN": 0.66}}, {"relaxed_in": "r2SCAN", "place": "the interior of C54-TiSi₂", "sort": "as an interstitial", "height_over_the_boundary_A": 10.1, "neighbours": "2 Si at 2.33 to 2.41 Å and 2 Ti at 2.37 to 2.38 Å", "largest_move_of_another_atom_A": 1.2, "counts_as_the_interface": false, "energy_eV": {"r2SCAN": 3.06, "HSE06": 3.37}}], "change_in_an_electrons_potential_energy": {"about": "In r²SCAN, with the dopant on that lowest site: the median over the other atoms in slices of 4 Å, against the deep atoms of Si.", "height_over_the_boundary_A": [-29, -26, -22, -18, -14, -10, -6, -2, 2, 6, 10, 14, 17], "eV": [0.0, 0.0, 0.0, 0.0, 0.0, 0.0, 0.0, 0.02, 0.06, 0.04, 0.05, 0.05, 0.05]}, "structures": {"about": "Cartesian positions in Å, both relaxed in r²SCAN. The doped one has the lowest site at the interface, and began from PET-MAD's relaxed structure. Atoms count from 1.", "cell": [[3.8496, 7.6993, 0.0], [-7.6993, 3.8496, 0.0], [0.0, 0.0, 59.586]], "boundary_z": 36.43, "held_atoms": [1, 2, 9, 10, 17, 18, 25, 26, 33, 34, 41, 42, 43, 44, 45, 46, 47, 48, 49, 50, 173, 174, 175, 176, 177, 178, 200, 201, 202, 203, 204, 205], "clean": ["Si -3.531 3.839 7.873", "Si -3.879 5.763 9.159", "Si -1.948 1.913 10.519", "Si -1.911 3.838 11.879", "Si -3.836 11.537 13.239", "Si 0.011 1.913 14.600", "Si -1.914 9.612 15.961", "Si -5.763 3.837 17.322", "Si -3.531 7.689 7.875", "Si -3.879 9.614 9.160", "Si -1.949 5.763 10.519", "Si -1.911 7.688 11.878", "Si 0.014 3.838 13.239", "Si 0.011 5.762 14.600", "Si -5.763 5.762 15.961", "Si -5.763 7.687 17.322", "Si -7.380 3.839 7.875", "Si -0.028 1.913 9.161", "Si -1.948 9.613 10.519", "Si -5.760 3.838 11.879", "Si 0.014 7.687 13.239", "Si 0.011 9.612 14.600", "Si 1.936 5.762 15.961", "Si 1.936 7.686 17.322", "Si 0.321 3.838 7.875", "Si -0.029 5.763 9.159", "Si -5.798 5.763 10.520", "Si -5.761 7.688 11.879", "Si -3.836 3.838 13.240", "Si -3.839 5.763 14.600", "Si -1.914 1.912 15.961", "Si -1.913 3.837 17.321", "Si 0.317 7.688 7.872", "Si -0.027 9.613 9.159", "Si 1.900 5.764 10.519", "Si 1.938 7.688 11.879", "Si -3.836 7.688 13.239", "Si -3.838 9.612 14.600", "Si -1.914 5.762 15.961", "Si -1.913 7.687 17.322", "H -2.058 3.840 7.670", "H -4.098 3.837 6.500", "H -4.095 7.688 6.501", "H -2.058 7.689 7.674", "H -5.907 3.838 7.671", "H 3.602 7.690 6.502", "H -0.246 3.837 6.502", "H 1.794 3.838 7.672", "H 1.790 7.686 7.668", "H -0.251 7.690 6.500", "Si 0.012 7.686 18.684", "Si 0.012 9.612 20.044", "Si 1.936 5.760 21.405", "Si 1.936 7.684 22.766", "Si -3.835 7.686 24.127", "Si -3.837 9.610 25.489", "Si -1.905 5.751 26.850", "Si -1.908 7.671 28.208", "Si 0.021 3.839 29.586", "Si -3.837 3.837 18.683", "Si -3.837 5.761 20.044", "Si -1.913 1.911 21.406", "Si -1.912 3.836 22.767", "Si -3.840 11.534 24.127", "Si 0.008 1.909 25.487", "Si -1.916 9.605 26.854", "Si -5.755 3.841 28.201", "Si 0.012 7.683 29.579", "Si -3.838 7.686 18.683", "Si -3.838 9.611 20.044", "Si -1.913 5.761 21.406", "Si -1.911 7.687 22.766", "Si 0.015 3.834 24.127", "Si 0.018 5.758 25.489", "Si -5.761 5.760 26.838", "Si -5.768 7.680 28.202", "Si -3.844 3.828 29.583", "Si -3.838 11.536 18.683", "Si 0.012 1.912 20.044", "Si -1.912 9.611 21.405", "Si -5.764 3.837 22.766", "Si 0.012 7.685 24.130", "Si 0.008 9.612 25.489", "Si 1.941 5.765 26.854", "Si 1.934 7.698 28.210", "Si -3.843 7.651 29.551", "Si 0.011 3.836 18.683", "Si 0.012 5.761 20.044", "Si -5.762 5.761 21.404", "Si -5.760 7.684 22.766", "Si -3.839 3.836 24.126", "Si -3.831 5.761 25.487", "Si -1.919 1.918 26.850", "Si -1.911 3.834 28.227", "Si -7.679 3.871 29.552", "Si 0.011 5.763 30.950", "Si -5.757 5.755 32.384", "Si -5.655 7.774 33.661", "Si -3.944 3.662 35.020", "Si -4.582 5.644 36.228", "Si 0.014 9.603 30.949", "Si 1.999 5.780 32.226", "Si 2.007 7.657 33.621", "Si -3.801 7.712 35.158", "Si -3.839 9.612 36.748", "Si -3.857 5.744 30.957", "Si -1.898 1.907 32.310", "Si -1.922 3.835 33.662", "Si 3.833 7.658 35.160", "Si 0.685 2.072 36.230", "Si -3.834 9.611 30.833", "Si -1.931 5.760 32.307", "Si -1.978 7.708 33.617", "Si 0.112 4.029 34.951", "Si -0.353 5.997 36.362", "Si 0.034 1.926 30.965", "Si -1.970 9.592 32.232", "Si -5.851 3.742 33.677", "Si 0.014 7.683 34.804", "Si 0.394 9.356 36.374", "Ti -2.752 6.849 37.665", "Ti -5.762 5.777 38.760", "Si 1.625 6.012 37.725", "Si -0.051 3.373 38.125", "Si -2.544 2.439 38.929", "Si -1.269 5.300 38.936", "Ti -4.808 2.893 40.024", "Ti -3.836 9.631 41.186", "Si -0.351 2.052 40.127", "Si 2.253 7.442 40.070", "Si -0.561 6.504 41.273", "Si 0.587 8.920 41.274", "Ti -2.869 6.760 42.425", "Si 1.619 6.043 42.448", "Si 0.325 3.584 42.434", "Ti -1.080 0.867 37.678", "Ti 0.019 7.718 38.804", "Si -3.754 4.366 38.090", "Si -1.603 9.394 37.723", "Si -4.512 8.205 38.916", "Si -3.165 11.054 38.918", "Ti 0.992 4.835 40.039", "Ti -1.911 3.861 41.201", "Si -2.228 7.977 40.060", "Si -3.476 5.657 40.122", "Si -6.337 4.548 41.267", "Si -5.185 7.016 41.266", "Ti -0.953 0.960 42.428", "Si -4.145 4.136 42.434", "Si -1.593 9.377 42.445", "Ti -1.884 3.823 36.472", "Ti -5.761 5.784 43.600", "Si -2.524 2.618 43.611", "Si -1.297 5.104 43.611", "Ti -4.798 2.901 44.789", "Ti -3.836 9.634 45.983", "Si -0.323 2.212 44.799", "Si 2.271 7.431 44.808", "Si -0.603 6.457 45.992", "Si 0.631 8.962 45.993", "Ti -2.872 6.744 47.177", "Ti -5.760 5.784 48.353", "Si 1.600 6.068 47.183", "Si 0.354 3.576 47.178", "Si -2.526 2.635 48.361", "Si -1.295 5.084 48.361", "Ti -4.799 2.898 49.555", "Ti -3.835 9.633 50.735", "Si -0.326 2.189 49.562", "Si 2.277 7.450 49.563", "Si -0.602 6.476 50.767", "Si 0.631 8.942 50.768", "Ti -2.873 6.745 51.897", "Ti -5.760 5.783 53.086", "Si 1.596 6.060 51.897", "Si 0.357 3.582 51.898", "Si -2.529 2.619 53.086", "Si -1.290 5.097 53.085", "Ti 0.013 7.712 43.602", "Si -4.449 8.388 43.618", "Si -3.224 10.879 43.618", "Ti 0.976 4.818 44.790", "Ti -1.911 3.860 45.987", "Si -2.244 7.988 44.808", "Si -3.498 5.507 44.798", "Si -6.380 4.536 45.990", "Si -5.141 7.033 45.989", "Ti -0.950 0.975 47.177", "Ti 0.014 7.709 48.352", "Si -4.176 4.143 47.178", "Si -1.573 9.350 47.183", "Si -4.449 8.405 48.363", "Si -3.222 10.862 48.363", "Ti 0.977 4.819 49.555", "Ti -1.911 3.859 50.736", "Si -2.249 7.967 49.563", "Si -3.495 5.529 49.562", "Si -6.375 4.555 50.769", "Si -5.145 7.012 50.770", "Ti -0.948 0.971 51.897", "Ti 0.014 7.708 53.086", "Si -4.179 4.135 51.897", "Si -1.568 9.356 51.898", "Si -4.454 8.393 53.086", "Si -3.215 10.872 53.085"], "doped": ["Si -3.531 3.839 7.681", "Si -3.879 5.763 8.967", "Si -1.946 1.901 10.328", "Si -1.898 3.823 11.688", "Si -3.819 11.513 13.049", "Si 0.036 1.885 14.411", "Si -1.886 9.575 15.773", "Si -5.727 3.798 17.135", "Si -3.531 7.689 7.683", "Si -3.879 9.614 8.968", "Si -1.946 5.751 10.327", "Si -1.898 7.673 11.687", "Si 0.030 3.814 13.049", "Si 0.036 5.735 14.411", "Si -5.736 5.725 15.773", "Si -5.727 7.647 17.135", "Si -7.380 3.839 7.682", "Si -0.028 1.913 8.968", "Si -1.946 9.601 10.327", "Si -5.747 3.823 11.688", "Si 0.030 7.663 13.049", "Si 0.036 9.585 14.411", "Si 1.964 5.725 15.773", "Si 1.973 7.647 17.134", "Si 0.321 3.838 7.683", "Si -0.029 5.763 8.966", "Si -5.796 5.751 10.328", "Si -5.747 7.673 11.688", "Si -3.819 3.814 13.049", "Si -3.814 5.735 14.411", "Si -1.886 1.876 15.773", "Si -1.877 3.798 17.134", "Si 0.317 7.688 7.680", "Si -0.027 9.613 8.967", "Si 1.903 5.752 10.328", "Si 1.952 7.673 11.688", "Si -3.819 7.663 13.049", "Si -3.814 9.585 14.411", "Si -1.886 5.726 15.772", "Si -1.876 7.647 17.135", "H -2.058 3.840 7.478", "H -4.098 3.837 6.308", "H -4.095 7.688 6.309", "H -2.058 7.689 7.482", "H -5.907 3.838 7.479", "H 3.602 7.690 6.310", "H -0.246 3.837 6.310", "H 1.794 3.838 7.479", "H 1.790 7.686 7.475", "H -0.251 7.690 6.308", "Si 0.051 7.637 18.497", "Si 0.060 9.559 19.858", "Si 1.987 5.699 21.221", "Si 1.995 7.621 22.582", "Si -3.773 7.612 23.944", "Si -3.765 9.536 25.302", "Si -1.835 5.663 26.670", "Si -1.833 7.584 28.027", "Si 0.117 3.758 29.402", "Si -3.798 3.788 18.496", "Si -3.789 5.710 19.858", "Si -1.862 1.850 21.221", "Si -1.854 3.772 22.584", "Si -3.774 11.462 23.940", "Si 0.081 1.830 25.305", "Si -1.843 9.520 26.669", "Si -5.674 3.752 28.018", "Si 0.079 7.577 29.406", "Si -3.798 7.638 18.496", "Si -3.790 9.559 19.859", "Si -1.862 5.700 21.221", "Si -1.852 7.622 22.582", "Si 0.075 3.760 23.945", "Si 0.086 5.682 25.308", "Si -5.688 5.680 26.662", "Si -5.677 7.605 28.023", "Si -3.751 3.714 29.386", "Si -3.799 11.487 18.497", "Si 0.059 1.860 19.858", "Si -1.861 9.549 21.219", "Si -5.702 3.773 22.579", "Si 0.074 7.611 23.946", "Si 0.081 9.534 25.308", "Si 2.017 5.683 26.668", "Si 2.010 7.601 28.039", "Si -3.755 7.561 29.385", "Si 0.051 3.788 18.496", "Si 0.060 5.709 19.859", "Si -5.711 5.700 21.218", "Si -5.702 7.619 22.583", "Si -3.777 3.763 23.945", "Si -3.763 5.685 25.306", "Si -1.841 1.822 26.669", "Si -1.819 3.736 28.040", "Si -7.594 3.768 29.376", "Si 0.072 5.665 30.797", "Si -5.621 5.582 32.164", "Si -5.554 7.603 33.370", "Si -3.963 3.595 35.135", "Si -4.815 5.682 36.170", "Si 0.094 9.495 30.767", "Si 2.072 5.695 32.049", "Si 2.170 7.626 33.389", "Si -3.857 7.673 35.012", "Si -3.856 9.574 36.662", "Si -3.739 5.619 30.755", "Si -1.786 1.845 32.075", "Si -1.942 3.686 33.525", "Si 3.916 7.548 35.011", "Si 0.530 1.968 36.169", "Si -3.735 9.518 30.685", "Si -1.871 5.646 32.184", "Si -1.914 7.605 33.502", "Si 0.180 3.671 34.553", "Si 0.551 5.658 35.735", "Si 0.154 1.838 30.761", "Si -1.866 9.489 32.104", "Si -5.727 3.627 33.575", "Si 0.204 7.674 34.565", "Si 0.391 9.153 36.352", "Ti -2.938 6.903 37.696", "Ti -5.815 5.798 38.763", "Si 1.627 6.090 37.747", "Si -0.090 3.451 38.159", "Si -2.559 2.530 38.917", "Si -1.320 5.426 38.984", "Ti -4.841 2.946 39.972", "Ti -3.877 9.669 41.182", "Si -0.390 2.075 40.130", "Si 2.219 7.510 40.109", "Si -0.615 6.568 41.271", "Si 0.552 8.978 41.263", "Ti -2.915 6.797 42.416", "Si 1.579 6.088 42.448", "Si 0.295 3.631 42.428", "Ti -1.145 0.894 37.697", "Ti 0.011 7.819 38.841", "Si -3.824 4.362 37.935", "Si -1.661 9.378 37.702", "Si -4.613 8.251 38.905", "Si -3.211 11.091 38.912", "Ti 0.950 4.916 40.044", "Ti -1.937 3.928 41.183", "Si -2.285 8.010 40.045", "Si -3.558 5.643 40.091", "Si -6.367 4.582 41.264", "Si -5.231 7.056 41.257", "Ti -0.984 1.003 42.427", "Si -4.174 4.168 42.429", "Si -1.631 9.419 42.438", "Ti -1.788 3.545 36.382", "Ti -5.789 5.822 43.591", "Si -2.544 2.665 43.609", "Si -1.327 5.155 43.609", "Ti -4.824 2.928 44.781", "Ti -3.859 9.669 45.979", "Si -0.345 2.246 44.800", "Si 2.243 7.466 44.806", "Si -0.624 6.496 45.987", "Si 0.613 8.999 45.993", "Ti -2.893 6.767 47.173", "Ti -5.771 5.812 48.350", "Si 1.580 6.090 47.181", "Si 0.335 3.600 47.174", "Si -2.535 2.661 48.358", "Si -1.307 5.110 48.358", "Ti -4.808 2.907 49.552", "Ti -3.837 9.650 50.732", "Si -0.334 2.206 49.560", "Si 2.267 7.462 49.560", "Si -0.603 6.492 50.763", "Si 0.630 8.955 50.769", "Ti -2.873 6.745 51.897", "Ti -5.760 5.783 53.086", "Si 1.596 6.060 51.897", "Si 0.357 3.582 51.898", "Si -2.529 2.619 53.086", "Si -1.290 5.097 53.085", "Ti -0.016 7.768 43.604", "Si -4.483 8.426 43.613", "Si -3.253 10.921 43.616", "Ti 0.947 4.851 44.785", "Ti -1.929 3.897 45.982", "Si -2.274 8.020 44.802", "Si -3.528 5.539 44.793", "Si -6.398 4.568 45.985", "Si -5.163 7.064 45.984", "Ti -0.965 0.995 47.175", "Ti 0.003 7.739 48.350", "Si -4.194 4.165 47.175", "Si -1.591 9.375 47.176", "Si -4.461 8.429 48.359", "Si -3.232 10.887 48.360", "Ti 0.966 4.829 49.554", "Ti -1.912 3.877 50.732", "Si -2.258 7.979 49.561", "Si -3.507 5.539 49.559", "Si -6.377 4.569 50.764", "Si -5.146 7.026 50.770", "Ti -0.948 0.971 51.897", "Ti 0.014 7.708 53.086", "Si -4.179 4.135 51.897", "Si -1.568 9.356 51.898", "Si -4.454 8.393 53.086", "Si -3.215 10.872 53.085", "Cl -1.683 5.904 35.933"]}, "notes_on_the_results": {"warnings": ["At the interface r²SCAN puts Cl 0.72 eV lower in place of Si, so the main values aren't those of its lowest site.", "HSE06 puts another of the sites 0.07 eV under r²SCAN's lowest, which the main values keep.", "Inside C54-TiSi₂, r²SCAN puts Cl 2.40 eV lower in place of Si, so the main value from there isn't counted from its lowest site.", "In r²SCAN the segregation energy from C54-TiSi₂ changes by +0.19 eV at the lower density, so the main value isn't a lone dopant's."]}, "run_times": ["r²SCAN relaxation in our DFT code, 57 runs (205 to 206 atoms): 270 to 1,107 s each on 16 vCPUs (AMD EPYC, Intel Xeon).", "search of the dopant's sites with the learned potential PET-MAD (205 atoms): 851 s on 16 vCPUs (Intel Xeon).", "r²SCAN single point in our DFT code, 25 runs (2 to 206 atoms): 3 to 601 s each on 16 vCPUs (AMD EPYC).", "r²SCAN relaxation in our DFT code, 10 runs (206 to 411 atoms): 339 to 1,714 s each on 32 vCPUs (AMD EPYC).", "run in our DFT code that needed a larger machine (206 atoms): 591 s on 16 vCPUs (AMD EPYC).", "r²SCAN single point in our DFT code, 5 runs (206 to 411 atoms): 261 to 840 s each on 32 vCPUs (AMD EPYC).", "HSE06 single point in our DFT code, 12 runs (205 to 206 atoms): 183 to 533 s each on 32 vCPUs (AMD EPYC).", "HSE06 single point in our DFT code (2 atoms): 7 s on 16 vCPUs (AMD EPYC).", "r²SCAN band edges of a bulk crystal in our DFT code, 2 runs (2 atoms): 5 s each on 16 vCPUs (AMD EPYC).", "HSE06 band edges of a bulk crystal in our DFT code (2 atoms): 7 s on 16 vCPUs (AMD EPYC)."]}